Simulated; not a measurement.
{"formula": "CaAl2SiO6", "space_group": "Cc", "property": "point defect", "of": {"defect": "F on O's site", "site": ["O", "4a", 0.3719, 0.2226, 0.0802]}, "method": {"name": "r²SCAN supercell at one k-point, searched from several starting structures in PBEsol, corrected for its size, and set against HSE06's band edges", "program": "VASP 6.6.1, with our DFT code for the band edges and the permittivity, and pydefect 0.10.1 for the correction"}, "notes": ["The remaining notes are on the crystal's structure and ground state.", "The gap in r²SCAN is typically 20 to 30% too narrow, by our tests."], "caution": "Some of these results are doubtful; see the notes after them.", "structure": {"cell": {"a": 9.631, "b": 8.631, "c": 5.268, "beta": 105.91}, "sites": [["Ca", "4a", 0, 0.1866, 0], ["Al", "4a", 0.0081, 0.4107, 0.5208], ["Al", "4a", 0.2972, 0.402, 0.9695], ["Si", "4a", 0.2223, 0.0963, 0.5418], ["O", "4a", 0.1065, 0.4266, 0.8833], ["O", "4a", 0.1402, 0.2576, 0.4626], ["O", "4a", 0.1626, 0.0111, 0.7714], ["O", "4a", 0.3737, 0.4742, 0.7329], ["O", "4a", 0.3719, 0.2226, 0.0802], ["O", "4a", 0.3973, 0.0898, 0.634]], "relaxed_in": "r²SCAN", "starting_structure": "a calculated one from the Materials Project"}, "values": {"host_band_gap_eV": 6.64, "stable_charges": null, "transition_levels": [{"charges": "+1/0", "above_valence_band_eV": null, "below_conduction_band_eV": null}, {"charges": "0/-1", "above_valence_band_eV": null, "below_conduction_band_eV": null}], "formation_energy_with_fermi_level_at_valence_band_top_eV": {"+1": -3.69, "0": null, "-1": 7.4}, "formation_energy_with_fermi_level_in_mid_gap_eV": -0.37, "growth_for_these_energies": {"favours_the_defect": "most", "chemical_potentials_from_elements_at_0_K_eV": {"F": -4.92, "O": -4.56}, "in_equilibrium_with": ["the phases into which the crystal would decompose, in its place", "elemental Si", "solid Ca₃Al₂Si₃O₁₂ from the Materials Project", "solid CaF₂ from the Materials Project", "solid CaAlSiO₄F from the Materials Project"]}, "unpaired_electrons": {"+1": 0, "0": 1, "-1": 0}}, "ground_state": {"method": "r²SCAN", "program": "our DFT code", "energy_above_hull_meV_per_atom": 56, "magnetic_order": "none"}, "notes_on_the_results": {"notes": ["Charges from +1 to −1 were calculated, in a supercell of 80 atoms whose images lie 9.6 Å apart. There, at one mean-value k-point, away from Γ, VASP relaxed 13 defect structures with PBEsol, and then, with r²SCAN, the best at each charge that the defect held. A relaxation stops, often at its first step in the second functional, once it is predicted to gain under 4 meV more in the first or 8 meV in the second, and that gain is counted. One that runs out of steps may have up to 50 meV left. The size correction (after Kumagai and Oba) uses a static permittivity of 8.5 to 9.5 by axis. Of three sites it is on the one that is lowest at a charge of +1, by 0.72 and 1.42 eV in PBEsol. Its other charges were started only there, and on another site its levels may differ. Of the six sites that O has, only three were calculated.", "Aligned by the mean electrostatic potential, HSE06's valence-band top lies 0.85 eV below r²SCAN's, and its conduction-band bottom 0.18 eV above r²SCAN's, whose gap is 5.62 eV with the supercell's settings. Unless it is said below, a deep level stays put while those edges move, so its depth changes by that edge's shift.", "At a charge of +1, it has 2 Al at 1.80 to 2.08 Å and 1 Ca at 2.48 Å, where O had 2 Al at 1.74 to 1.83 Å and 1 Ca at 2.35 Å. At a charge of −1, it has 2 Al at 1.85 to 1.98 Å and 1 Ca at 2.17 Å, where O had 2 Al at 1.74 to 1.83 Å and 1 Ca at 2.35 Å, and lies 0.5 Å off the site, and one Si atom has moved 0.9 Å towards the defect's site. At a charge of 0 the defect has the localised electron. 26% of its orbital is on one Si, with 43% in all on two O and 10% on one Ca nearby. The Si's 4 bonds to O, of 1.60 to 1.67 Å, lengthen by between 0.06 and 0.10 Å. The Si moves 0.32 Å relative to those neighbours.", "These energies put the crystal 56 meV per atom above its competing phases of other formulas, so it is taken as level with them, which narrows the chemical potentials' range or fixes them.", "The following capture's numbers are only for information, and aren't settled, since the energy of one of its two charges isn't. At a charge of 0 the defect can capture a hole from the valence-band top, which frees 5.54 eV. The atoms then move, by 3.2 amu^½ Å in mass-weighted distance, and give 2.76 eV to phonons, so the emission peaks at 2.78 eV. Of that relaxation, 0.45 eV is the correction for the cell's size, mostly for the ions' polarisation beyond it. The motion and its forces are only those within the cell. By the forces that set off that motion, the phonons' mean energy is 64 meV, and so the Huang–Rhys factor is 43. That makes the band 0.99 eV wide at half its height in the cold, and 1.08 eV at 300 K. The two states' parabolas cross 0.70 eV up, which is the classical barrier to capture without light. Any error in HSE06's gap passes into these energies.", "At a charge of 0 the electron is loosely trapped. In our tests such ones came out up to 1.1 eV deeper than in HSE06, so that charge's energy and levels aren't settled.", "These numbers aren't settled, and are only for information. The charges that came out stable are +1, 0 and −1. With the Fermi level at the valence-band top, the formation energy came out at 1.85 eV at a charge of 0. A localised carrier's energy is from an orbital of the distorted cell without it, and moves with its band edge from r²SCAN to HSE06. Counted from the valence-band top, the runs put the level (+1/0) at 5.54 eV and the level (0/−1) at 5.55 eV.", "F₂ and O₂ are taken as no richer than at 1000 K and 1 bar, and all else is at 0 K. With the Fermi level less than 3.69 eV above the valence-band top its energy is below zero, so it would form until it had pushed the Fermi level back. No growth is in equilibrium with so unstable a crystal. Its own atoms' chemical potentials are on average 0.06 eV higher than those that are used, and one element's may be many times that, which would shift the formation energies, but not the levels.", "Only the nearest neighbours are listed, so longer bonds may be left out. HSE06 often makes so wide a gap too narrow, by a few tenths of an eV or, in the widest, by over 2 eV, so levels may lie further from one edge or both than is given, and one just inside the true gap may be missed. The edges' error also passes into the formation energies of charged states, and of those with a shallow or localised carrier.", "The remaining notes are on the crystal's structure and ground state.", "Another structure of this formula, one from the Materials Project in space group C2, lies 36 meV per atom below the crystal."], "on_the_method": {"known_error": "Twenty donors' levels were 0.15 eV from measured ones on average, but the seven deeper than 0.1 eV were 0.4 off and the worst 1.4; formation energies were 0.5 eV off for Schottky and Frenkel pairs, nearly all in halides, and a like calculation of neutral oxygen vacancies was 0.8 eV off."}}, "run_times": {"this_property": ["Our DFT code, r²SCAN single point (20 atoms, 45 k-points): 17 s on 4 vCPUs (Intel Xeon).", "Our DFT code, HSE06 single point with band energies (20 atoms, 30 k-points, bands at 1 k-point): 30 s on 16 vCPUs (AMD EPYC).", "Our DFT code, r²SCAN single point with band energies (20 atoms, 90 k-points, bands at 4 k-points): 17 s on 4 vCPUs (Intel Xeon).", "Our DFT code, r²SCAN DFPT Γ-point phonons, permittivity and Born charges with their ground state (20 atoms, 45 k-points, further k-points of its own for the field's response): 30 s on 16 vCPUs (AMD EPYC).", "pydefect, finite-size charge corrections, 15 runs: 1 to 3 s each on 4 vCPUs (AMD EPYC), summing to 32 s.", "Its runs, timed or not, include those on the perfect crystal, and any on an element, but not those behind its hull of competing phases."]}}